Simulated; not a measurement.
{"formula": "LiZn(SO4)F", "space_group": "Pnma", "property": "large polarons", "method": {"name": "r²SCAN, by Fröhlich's model and Feynman's solution of it, from the band masses, the Born charges and the vibrations at Γ", "program": "dft", "known_error": "In our tests on six simple semiconductors and halides, the electrons' coupling lay within 20% of the value that follows from measurements in five (listed by Devreese, arXiv:cond-mat/0004497) and was half of it in CuCl (whose measured phonon we took from memory), and holes, edges of d or f bands and compounds of Pb, Bi or Po weren't tested."}, "notes": ["Masses are in electron masses, at the polar phonons' energy from each band edge, and α is the Fröhlich coupling. The model leaves out short-range forces, which can trap a carrier whatever its α.", "Here k is in the reciprocal vectors of the cell that is given.", "The remaining notes are on the crystal's structure and ground state.", "The gap in r²SCAN is typically 20 to 30% too narrow, by our tests."], "values": {"electron_frohlich_coupling": 3.04, "electron_polaron_binding_meV": 191, "electron_polaron_mass_m_e": 1.0, "hole_frohlich_coupling": 6.09, "hole_polaron_binding_meV": null, "hole_polaron_mass_m_e": null, "mean_longitudinal_polar_phonon_meV": 60}, "structure": {"cell": {"a": 7.374, "b": 6.298, "c": 7.459}, "sites": [["Li", "4a", 0, 0, 0], ["Zn", "4c", 0.1378, 0.25, 0.2926], ["S", "4c", 0.3663, 0.25, 0.8556], ["O", "4c", 0.0326, 0.25, 0.5367], ["O", "4c", 0.2029, 0.25, 0.9696], ["O", "8d", 0.1348, 0.5618, 0.2355], ["F", "4c", 0.3984, 0.25, 0.3612]], "relaxed_in": "r²SCAN", "starting_structure": "a calculated one from the Materials Project"}, "ground_state": {"method": "r²SCAN", "program": "dft", "energy_above_hull_meV_per_atom": 0, "magnetic_order": "none"}, "notes_on_the_results": {"notes": ["ε∞ is 2.59 and ε₀ is 8.14, and 1/ε∞ − 1/ε₀, as a mean over directions, is 0.263. The longitudinal polar modes that screen most lie between 23 and 153 meV. One mean stands for them only roughly.", "Electrons, at Γ: the conductivity mass is 0.53, and α uses ⟨√m⟩² = 0.53. Summed over the polar modes, α is 3.04, and with a mean phonon of 60 meV the length √(ħ/2mω) is 10.9 Å. The polaron is bound by 191 meV, and its mass is 1.0.", "Holes, at the zone-boundary point k = (0, 0.5, 0): the conductivity mass is 1.9, and α uses ⟨√m⟩² = 2.1, over 2 bands. Summed over the polar modes, α is 6.09, and with a mean phonon of 60 meV the length √(ħ/2mω) is 5.5 Å. The polaron is bound by 410 meV, and its mass is 28. With the band's anisotropy, the coupling is taken to add to the polaron's mass as α = 7.07 would in a round band. The bands' mixing, which is left out, would make the polaron heavier. By direction and band, the masses run from about 0.70 to 6.8 or more, so one mass stands for them only roughly. The polaron's binding and mass count as no value, since so strongly coupled a carrier may well trap itself and hop, which a large polaron's model doesn't describe."]}, "run_times": {"this_property": ["r²SCAN DFPT Γ-point phonons, permittivity and Born charges with their ground state (32 atoms, 36 k-points, further k-points of its own for the field's response): 76 s on 16 vCPUs (AMD EPYC).", "r²SCAN single point with band energies, 2 runs (32 atoms, 36 k-points, bands at 56 k-points): 12 to 15 s each on 16 vCPUs (AMD EPYC).", "Together these used 27 vCPU-minutes."]}}